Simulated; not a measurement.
{"formula": "BaRu2Sn2B", "space_group": "P4/mmm", "property": "relaxed structure and formation energy", "method": {"name": "r²SCAN", "program": "dft", "known_error": "On alloys and other crystals with few anions or none in our tests, it missed measured formation enthalpies by 0.05 eV per atom and volumes by 1.5% on average. Its competing phases and elements may have used any of our builds. Put on one zero, their energies agreed within 0.13 meV per atom in nine of ten, but about one magnetic run in fifty ended in another state."}, "notes": ["A learned potential took the relaxation's first steps, and DFT finished it. No distortion of lower symmetry was looked for, except any that an order of spins or orbitals brings, so the crystal may be unstable against one.", "The values with spin–orbit coupling rest on a further run, with no atom moved. All the others leave it out.", "The hull is built from a list of measured and predicted phases of these elements, in the same method. Most of those were relaxed by a learned potential and then loosely by DFT, which in a few left the potential's cell as it was.", "In our tests the cohesive energies of 22 transition metals missed by 0.4 eV per atom on average, and a compound carries its elements' errors in proportion.", "The states at the Fermi level are averaged over about 0.1 eV.", "Our list of phases has no other structure of this formula, so none was compared.", "r²SCAN puts grey tin, the reference for Sn, about 0.1 eV per atom too far below white tin, the metal (against the real difference in Mehl et al., arXiv:2010.07168). So a metal's formation energy can be about 0.1 eV too high for each Sn atom, as our fit to measured intermetallics also finds, with a wide scatter. That changes its energy above the hull only where elemental Sn is a competing phase."], "structure": {"cell": {"a": 4.29, "c": 6.687}, "sites": [["Ba", "1a", 0, 0, 0], ["Ru", "2e", 0, 0.5, 0.5], ["Sn", "2h", 0.5, 0.5, 0.2553], ["B", "1b", 0, 0, 0.5]], "relaxed_in": "r²SCAN", "before_relaxation": {"source": "a calculated one from the Alexandria database", "space_group": "P4/mmm", "cell": {"a": 4.315, "c": 6.705}, "sites": [["Ba", "1a", 0, 0, 0], ["Ru", "2e", 0, 0.5, 0.5], ["Sn", "2h", 0.5, 0.5, 0.2522], ["B", "1b", 0, 0, 0.5]]}}, "values": {"formation_energy_eV_per_atom": -0.381, "energy_above_hull_meV_per_atom": 86, "cohesive_energy_eV_per_atom": 4.94, "band_gap_eV": 0.0, "states_at_fermi_level_per_eV_per_atom": 0.33, "unenhanced_sommerfeld_coefficient_mJ_per_K2_per_mol_of_atoms": 0.78, "density_g_per_cm3": 7.93, "volume_Å3_per_atom": 20.51, "magnetic_order": "none", "formation_energy_with_spin_orbit_eV_per_atom": -0.381, "band_gap_with_spin_orbit_eV": 0.0, "states_at_fermi_level_with_spin_orbit_per_eV_per_atom": 0.33, "dimensions_of_bonding": 3, "is_polar": false, "nearest_neighbours_Å": {"Ru–B": 2.15, "Ru–Sn": 2.7, "Ba–B": 3.34}, "neighbours": {"Ba": "2 B at 3.34 Å and 8 Sn at 3.48 Å", "Ru": "2 B at 2.15 Å (180° apart), 4 Sn at 2.70 Å and 4 Ru at 3.03 Å", "Sn": "4 Ru at 2.70 Å, 2 Sn at 3.27 and 3.41 Å, 4 B at 3.45 Å and 4 Ba at 3.48 Å", "B": "4 Ru at 2.15 Å and 2 Ba at 3.34 Å [BRu₄Ba₂ octahedron, uneven bonds]"}, "shortest_distances_of_other_pairs_Å": {"Ba–Ru": 3.97}, "lowest_mixture_of_other_formulas": [{"formula": "BaSn2", "space_group": "P-3m1", "share_of_atoms": 0.5, "formation_energy_eV_per_atom": -0.696, "structure_is_from": "the Materials Project"}, {"formula": "RuB", "space_group": "P-6m2", "share_of_atoms": 0.333, "formation_energy_eV_per_atom": -0.356, "structure_is_by_analogy": true}, {"formula": "Ru", "share_of_atoms": 0.167}], "energy_above_that_mixture_meV_per_atom": 86}, "notes_on_the_results": {"notes": ["The formation energy is relative to bcc Ba, hcp Ru, grey Sn and α-rhombohedral B.", "No lower state came from starting with parallel spins."]}, "run_times": {"relaxation_and_ground_state": ["The learned potential PET-MAD, first guess at the structure, which DFT may not use (6 atoms): 10 s on 4 vCPUs (AMD EPYC).", "r²SCAN single point, 5 runs (6 atoms): from 10 s (72 k-points, spin-polarised) to 22 s (720 k-points) on 4 vCPUs (Intel Xeon), summing to 74 s.", "r²SCAN relaxation (6 atoms, 288 k-points, 6 steps): 21 s on 4 vCPUs (Intel Xeon).", "r²SCAN single point with band energies (6 atoms, 384 k-points, bands at 179 k-points): 15 s on 4 vCPUs (Intel Xeon).", "r²SCAN single point with density of states (6 atoms, 245 k-points, 1,960-point k-mesh for the density of states): 18 s on 4 vCPUs (Intel Xeon).", "r²SCAN+SOC single point with density of states (6 atoms, 245 k-points, 1,960-point k-mesh for the density of states): 32 s on 16 vCPUs (Intel Xeon).", "Together these used 18 vCPU-minutes."]}}